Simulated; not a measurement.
{"formula": "RbZn2(HPO4)(PO4)", "space_group": "P-1", "property": "lattice thermal conductivity", "of": {"temperature_K": 600}, "method": {"name": "the phonons' Boltzmann equation with three-phonon, four-phonon and isotope scattering, and wave-like tunnelling between branches, on forces from r²SCAN", "program": "The DFT code, phono3py 4.13 and FourPhonon 1.3, with our own scripts for the force constants", "known_error": "In our tests near 300 K, some in PBEsol, crystals that were too anharmonic for this method or had imaginary modes came out at 0.3 to 4 times the measured value."}, "notes": ["An element's sites are numbered in the order in which the structure lists them.", "Wavevectors q are in the reciprocal axes of the conventional cell.", "The remaining notes are on the crystal's structure and ground state.", "The gap in r²SCAN is typically 20 to 30% too narrow, by our tests."], "caution": "Some of these results are doubtful; see the notes after them.", "structure": {"cell": {"a": 5.237, "b": 8.87, "c": 9.76, "alpha": 75.36, "beta": 77.3, "gamma": 73.74}, "sites": [["Rb", "2i", 0.2079, 0.2064, 0.3213], ["Zn", "2i", 0.1144, 0.1166, 0.7734], ["Zn", "2i", 0.3094, 0.3887, 0.8883], ["H", "2i", 0.44, 0.5797, 0.5963], ["P", "2i", 0.17, 0.7443, 0.9506], ["P", "2i", 0.3876, 0.7471, 0.3862], ["O", "2i", 0.0282, 0.2686, 0.9021], ["O", "2i", 0.0706, 0.9046, 0.8528], ["O", "2i", 0.0849, 0.7971, 0.3863], ["O", "2i", 0.1475, 0.6116, 0.8823], ["O", "2i", 0.4285, 0.6951, 0.5493], ["O", "2i", 0.4557, 0.7265, 0.9757], ["O", "2i", 0.4732, 0.3983, 0.6844], ["O", "2i", 0.4834, 0.1119, 0.6801]], "relaxed_in": "r²SCAN", "starting_structure": "a measured one from the Crystallography Open Database"}, "values": {"conductivity_W_per_m_K": null}, "ground_state": {"method": "r²SCAN", "program": "dft", "energy_above_hull_meV_per_atom": 0, "magnetic_order": "none"}, "notes_on_the_results": {"notes": ["The conductivity isn't settled, since the calculation gives its phonons a mean width of 20.2% of their frequencies, counting none as over 100%, which is too wide for the method, whose limit is 8%. That width may be the method's error, since the crystal has stiff bonds, with phonons up to 3091 cm⁻¹, and where such bonds swing, as in a molecular ion, this method can overstate four-phonon scattering. Without four-phonon scattering, whose calculated rates are unsure once they are so high, the mean width would be 6.6%. The fitted force constants give no imaginary phonon.", "The solution itself came to 0.78 W/(m K), as a mean over directions. That and the figures below may be far off, and count as no values. In our tests, crystals that were too anharmonic mostly came out at 0.4 to 0.9 times their measured conductivities, but CuI at 4 times. The force constants were fitted to the forces in 142 randomly displaced supercells, with Born charges found by perturbation theory with r²SCAN.", "By direction, the solution came to 0.73 W/(m K) along a, 0.92 along b and 0.67 along c, and its principal values are 0.64, 0.72 and 0.99. The lowest lies 29° from c.", "The heat capacity is 2.36 MJ/(m³ K). In displacements as large as classical thermal motion's, the cubic forces are 21% of the harmonic ones. The strongest bonds set that figure, which says little of a loosely held atom. Over all the modes, most of which carry little heat, the phonons' widths are on average 20.2% of their frequencies, and would be 6.6% without four-phonon scattering. Four-phonon collisions make 55% of the scattering of those that carry the heat.", "Half of the heat is carried by phonons below 35 cm⁻¹, and nine tenths below 170, in a spectrum that reaches 3091 and whose widest gap runs from 1266 to 2969. Half is carried by free paths of over 3.3 nm, in modes that hold 0.44% of the heat capacity. Half is carried by phonons that are faster than 2.0 km/s, and half by those that live longer than 1.4 ps. These medians follow whichever modes still carry the heat, so more scattering can raise them.", "By frequency, in steps of 100 cm⁻¹ from zero, the shares of the heat are 85, 7, 2, 1, 0 and 1%, with 4% above 600. By branch, counted from the lowest at each wavevector, the first 6 carry 24, 33, 14, 4, 2 and 1%, and the other 78 together 22%.", "These are the 8 modes with the largest shares of the heat on this mesh of 225 wavevectors, each with its number of equivalent wavevectors, its frequency, speed and lifetime, and their joint share: branch 1 at q = (1/9, 0, 0), ×2, 15 cm⁻¹, 2.1 km/s, 9.9 ps, 4.0%; branch 2 at q = (1/9, 1/5, 0), ×2, 25 cm⁻¹, 2.5 km/s, 6.0 ps, 3.6%; branch 2 at q = (1/9, 1/5, 1/5), ×2, 23 cm⁻¹, 2.2 km/s, 6.1 ps, 2.7%; branch 2 at q = (0, 0, 1/5), ×2, 17 cm⁻¹, 2.4 km/s, 5.1 ps, 2.6%; branch 2 at q = (0, 1/5, 0), ×2, 18 cm⁻¹, 2.3 km/s, 5.0 ps, 2.6%; branch 2 at q = (1/9, 0, −1/5), ×2, 26 cm⁻¹, 2.3 km/s, 6.3 ps, 2.5%; branch 2 at q = (1/9, 0, 0), ×2, 17 cm⁻¹, 2.6 km/s, 3.6 ps, 2.2%; branch 3 at q = (1/9, 0, 0), ×2, 32 cm⁻¹, 4.1 km/s, 1.4 ps, 2.2%. The modes nearest Γ also stand for the longer waves that the mesh misses, so their shares, and those of the lowest frequencies, depend on the mesh. The four-phonon rates are sampled at random, so the lifetime and share of a mode that is scattered mostly that way can be far off.", "It would be 40% higher without four-phonon scattering, the same with one isotope of each element, and the same by relaxation times, which treat every collision as resisting the flow. Tunnelling between modes gives 78% of it, or 0.62 W/(m K), which is left out of the shares of the heat above. Our own correction for the longest sound waves, which phono3py's mesh samples poorly, gives 4% of the conductivity. In grains of 100 nm, whose walls scatter every phonon, it is 0.77 W/(m K), or 99% as much. That includes 0.62 W/(m K) of tunnelling, which was calculated again with the walls' scattering added to the modes' widths. Of the heat in those grains, tunnelling aside, half is carried below 37 cm⁻¹ and nine tenths below 182, and the lowest three branches carry 69%. With tunnelling, the conductivity within such a grain is 0.72 W/(m K) along a, 0.91 along b and 0.66 along c. Tunnelling isn't calculated again for the mean values without four-phonon scattering and with one isotope of each element, but is held at 0.62 W/(m K).", "By the fitted force constants, the lowest optical mode at Γ is 43 cm⁻¹, with 34% of its kinetic energy on O (10% on O8), 28% on Rb, 25% on Zn (22% on Zn1) and 13% on P (12% on P2); and the lowest mode of the waves that double the cell, at q = (0, 0, 1/2), is 29 cm⁻¹, moving the atoms mostly along a, with 38% of its kinetic energy on Zn (20% on Zn2 and 18% on Zn1), 36% on O and 17% on P. Under 40 cm⁻¹ the fit can be off by tens of cm⁻¹, and can hide a weak instability. A mode can be low because its atoms are heavy, so these shares needn't show which atom is held most loosely.", "At 600 K its phonons are strongly damped. Heat then also shifts their frequencies, which is left out, and can change the value by a third or more. The widths and the four-phonon share may be too high, and the conductivity too low, since the crystal has stiff bonds, with phonons up to 3091 cm⁻¹, and where such bonds swing, as in a molecular ion, this method can overstate four-phonon scattering. Hydrogen's zero-point motion is large, and its effect on the force constants is left out. In our test, r²SCAN gave LiH 1.5 times its measured conductivity, and NaH 3 times a pressed pellet's.", "A separate calculation of its harmonic spectrum, by frozen waves, found no imaginary mode at its own wavevectors."]}, "run_times": {"this_property": ["Drawing of randomly displaced supercells: 5 s on 4 vCPUs (AMD EPYC).", "r²SCAN single point, 140 runs: from 7 s (112 atoms, 2 k-points) to 60 s (140 atoms, 4 k-points) on 16 vCPUs, summing to 45 min.", "r²SCAN single point, 6 runs (84 atoms, 2 k-points): 20 to 21 s each on 4 vCPUs (Intel Xeon), summing to 2.1 min.", "r²SCAN DFPT permittivity and Born charges with their ground state (28 atoms, 24 k-points, further k-points of its own for the field's response): 36 s on 16 vCPUs (Intel Xeon).", "phono3py and FourPhonon, phonon Boltzmann transport with three-phonon scattering and randomly sampled four-phonon processes, after a fit of force constants to given forces (28 atoms, 225 three-phonon q-points): 30 min on 32 vCPUs (AMD EPYC).", "Together these used 28 vCPU-hours."]}}